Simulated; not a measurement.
{"formula": "RbPaAt6", "space_group": "C2/m", "property": "electric field gradients and quadrupole couplings", "method": {"name": "r²SCAN+rVV10", "program": "dft", "known_error": "In our tests on 74 crystals, 83 quadrupole couplings of various elements lay typically 10% from the measured ones, and within 25% four times in five, though small ones can be far off."}, "notes": ["The gradients are for atoms at rest. Vzz is the tensor's principal value of largest size. A coupling is the size of eQVzz/h, for the isotope's tabulated quadrupole moment Q (Stone, IAEA, INDC(NDS)-0833, 2021). A site's number counts its element's sites in the structure's order. The gradients are calculated with harder PAW data than usual, which can change the gradients at elements other than Pa by about a tenth.", "Spin–orbit coupling is left out, which can move the gradients at and beside Pa and At. In our tests it moved some heavy elements' by next to nothing, and Bi's in Bi₂Se₃ by over half.", "The remaining notes are on the crystal's structure and ground state.", "Nearly all the compounds of At from which the hull is built are copies of like elements' compounds, so a missing competing phase is likelier than usual.", "Few compounds of Pa have been made, so a missing competing phase is likelier than usual.", "Spin–orbit coupling, left out unless a result names it, is strong in At. In our r²SCAN tests it raised four astatides' formation energies by 0.2 eV per At atom, lowered KAtF₄'s by as much, and narrowed the astatides' gaps by up to 0.9 eV."], "caution": "The crystal's structure or ground state is in some doubt; see the notes after the results.", "values": {"sites": {"Rb": {"Vzz_1e21_V_per_m2": -1.65, "asymmetry": 0.47, "isotope": "87Rb", "quadrupole_coupling_size_MHz": 5.32, "highest_NQR_line_MHz": 2.75}, "Pa": {"Vzz_1e21_V_per_m2": 5.61, "asymmetry": 0.32, "Vzz_axis": "at 46° to its shortest bond (to At)"}, "At1": {"Vzz_1e21_V_per_m2": 30.5, "asymmetry": 0.33}, "At2": {"Vzz_1e21_V_per_m2": 30.7, "asymmetry": 0.5}}}, "structure": {"cell": {"a": 9.24, "b": 12.097, "c": 7.441, "beta": 104.24}, "sites": [["Rb", "2a", 0, 0, 0], ["Pa", "2d", 0, 0.5, 0.5], ["At", "4i", 0.2152, 0, 0.63], ["At", "8j", 0.1258, 0.3226, 0.7831]], "relaxed_in": "r²SCAN+rVV10", "starting_structure": "a guess, made by putting other elements into another crystal's structure, with its cell estimated from like compounds, by learned potentials and a fit to DFT's volumes"}, "ground_state": {"method": "r²SCAN+rVV10", "program": "dft", "energy_above_hull_meV_per_atom": 5, "magnetic_order": "none"}, "notes_on_the_results": {"notes": ["The remaining notes are on the crystal's structure and ground state.", "The crystal's relaxation moved far from the starting structure.", "At its size, the gap in r²SCAN+rVV10 is typically 20 to 40% too narrow, by our tests, and can be under half the real one."]}, "run_times": {"this_property": ["r²SCAN+rVV10 single point with electric field gradients (8 atoms, 96 k-points, 800 eV cutoff): 71 s on 16 vCPUs (Intel Xeon)."]}}